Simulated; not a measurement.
{"formula": "HfSnF6", "space_group": "Fm-3m", "property": "large polarons", "method": {"name": "r²SCAN, by Fröhlich's model and Feynman's solution of it, from the band masses, the Born charges and the vibrations at Γ", "program": "dft", "known_error": "In our tests on six simple semiconductors and halides, the electrons' coupling lay within 20% of the value that follows from measurements in five (listed by Devreese, arXiv:cond-mat/0004497) and was half of it in CuCl (whose measured phonon we took from memory), and holes, edges of d or f bands and compounds of Pb, Bi or Po weren't tested."}, "notes": ["Spin–orbit coupling is left out. Where an edge is made of the levels of Hf or Sn, other than s levels, it can change that carrier's mass severalfold, and the other values change with the mass.", "Masses are in electron masses, at the polar phonons' energy from each band edge, and α is the Fröhlich coupling. The model leaves out short-range forces, which can trap a carrier whatever its α.", "The remaining notes are on the crystal's structure and ground state.", "The gap of a halide in r²SCAN is typically 25 to 35% too narrow, by our tests.", "With spin–orbit coupling a gap in r²SCAN is usually too narrow, so it needn't be nearer the real one than the gap without."], "caution": "Some of these results are doubtful; see the notes after them.", "values": {"electron_frohlich_coupling": null, "electron_polaron_binding_meV": null, "electron_polaron_mass_m_e": null, "hole_frohlich_coupling": null, "hole_polaron_binding_meV": null, "hole_polaron_mass_m_e": null, "mean_longitudinal_polar_phonon_meV": null}, "structure": {"cell": {"a": 8.804}, "sites": [["Hf", "4a", 0, 0, 0], ["Sn", "4b", 0.5, 0.5, 0.5], ["F", "24e", 0.2277, 0, 0]], "relaxed_in": "r²SCAN", "starting_structure": "a calculated one, made by putting other elements into a structure from the Materials Project or the Crystallography Open Database and relaxing it with the learned potential PET-OMat"}, "ground_state": {"method": "r²SCAN", "program": "dft", "energy_above_hull_meV_per_atom": 75, "magnetic_order": "none"}, "notes_on_the_results": {"notes": ["A vibration at Γ is too near zero to tell whether the crystal would distort. It lies at 16i cm⁻¹, and its kinetic energy is 100% F.", "ε∞ is 2.26. What follows is for the undistorted crystal, and leaves out any vibration that stays imaginary with the long wave's own field. By the others, 1/ε∞ − 1/ε₀, as a mean over directions, is 0.366. The longitudinal polar modes that screen most lie between 20 and 69 meV. One mean stands for them only roughly. Of all this, only ε∞ counts as a value.", "Electrons, at L: the conductivity mass is 0.84, and α uses ⟨√m⟩² = 0.84. Summed over the polar modes, α is 6.01, and with a mean phonon of 46 meV the length √(ħ/2mω) is 10.0 Å. The polaron is bound by 308 meV, and its mass is 5.8. The polaron's binding and mass are unsure, since so strongly coupled a carrier may well trap itself and hop, which a large polaron's model doesn't describe. None of these numbers for the electrons counts as a value, since the crystal may distort.", "Holes, at L: the conductivity mass is 0.75, and α uses ⟨√m⟩² = 0.76. Summed over the polar modes, α is 5.71, and with a mean phonon of 46 meV the length √(ħ/2mω) is 10.5 Å. The polaron is bound by 290 meV, and its mass is 4.3. The polaron's binding and mass are unsure, since so strongly coupled a carrier may well trap itself and hop, which a large polaron's model doesn't describe. None of these numbers for the holes counts as a value, since the crystal may distort.", "The remaining notes are on the crystal's structure and ground state.", "The crystal lies 75 meV per atom above another structure of this formula, one built by analogy with a form of ZrSnF₆, in space group P2/c."]}, "run_times": {"this_property": ["r²SCAN DFPT Γ-point phonons, permittivity and Born charges with their ground state (8 atoms, 4×4×4 k-mesh, further k-points of its own for the field's response): 31 s on 4 vCPUs (AMD EPYC).", "r²SCAN single point with band energies (8 atoms, 4×4×4 k-mesh, bands at 35 k-points): 10 s on 4 vCPUs (Intel Xeon).", "Together these used 2.7 vCPU-minutes."]}}